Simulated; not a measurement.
{"formula": "La2Ti3O9", "space_group": "C2/m", "property": "Seebeck coefficient against doping and temperature", "of": {"carriers": "electrons"}, "method": {"name": "Boltzmann equation at a constant relaxation time, on r²SCAN's bands with spin–orbit coupling", "program": "The DFT code and BoltzTraP2 26.3.1", "known_error": "In our only tests with gaps over 1 eV in r²SCAN, on three oxides and TiCoSb, whose gaps reach 2.2 eV, it fell short of all 14 measured coefficients, typically by a third."}, "notes": ["BoltzTraP2 interpolated the bands from 347 k-points that symmetry leaves distinct, and misses further points near the edges by about 3 meV.", "Each mass is that of one parabolic band with as many electrons and the same conductivity or Seebeck coefficient.", "While one sign of carrier conducts, the coefficient depends on how the relaxation time changes with energy, and not on its length. The second set of values has scattering in proportion to the density of states, which in doped crystals missed measurements by more, nearly always falling short, and sometimes had the wrong sign.", "The highest power factor is sought among the dopings of 10¹⁷ to 10²¹ per cm³ that give the coefficient the carriers' own sign, and leave the Fermi level within 0.5 eV of the gap.", "Doping only moves the Fermi level in the static crystal's bands, which is crude at 10²¹ per cm³. Phonon drag and polarons are left out, and whether the crystal can be so doped or so heated isn't calculated.", "The remaining notes are on the crystal's structure and ground state.", "The gap in r²SCAN is typically 20 to 30% too narrow, by our tests."], "caution": "Some of these results are doubtful; see the notes after them.", "values": {"net_doping_per_cm3": [1e+18, 1e+19, 1e+20, 1e+21], "seebeck_coefficient_microvolt_per_K": {"300 K": [-557, -360, -174, -39], "600 K": [-642, -444, -250, -76], "900 K": [-688, -490, -293, -112]}, "seebeck_coefficient_with_scattering_by_density_of_states_microvolt_per_K": {"300 K": [-515, -318, -130, -30], "600 K": [-600, -402, -210, -47], "900 K": [-645, -447, -251, -66]}, "seebeck_coefficient_by_axis_microvolt_per_K": {"best conducting": {"300 K": [-557, -360, -174, -39], "600 K": [-642, -444, -249, -74], "900 K": [-686, -488, -291, -107]}, "second": {"300 K": [-558, -360, -174, -39], "600 K": [-642, -444, -249, -73], "900 K": [-684, -486, -289, -102]}, "third": {"300 K": [-474, -278, -106, -347], "600 K": [-963, -774, -622, -445], "900 K": [-1041, -842, -639, -379]}}, "conductivity_over_relaxation_time_1e18_per_ohm_m_s": {"300 K": [0.036, 0.36, 3.5, 30], "600 K": [0.034, 0.34, 3.3, 28], "900 K": [0.03, 0.3, 3.0, 25]}, "conductivity_over_relaxation_time_by_axis_1e18_per_ohm_m_s": {"best conducting": {"300 K": [0.056, 0.56, 5.5, 47], "600 K": [0.052, 0.52, 5.1, 44], "900 K": [0.047, 0.47, 4.6, 38]}, "second": {"300 K": [0.052, 0.52, 5.1, 44], "600 K": [0.049, 0.48, 4.8, 41], "900 K": [0.044, 0.43, 4.3, 35]}, "third": {"300 K": [0.00011, 0.0011, 0.0069, 0.04], "600 K": [0.00014, 0.0014, 0.015, 0.64], "900 K": [0.00075, 0.0076, 0.083, 1.9]}}, "fermi_level_above_the_conduction_band_bottom_eV": {"300 K": [-0.11, -0.05, 0.03, 0.2], "600 K": [-0.27, -0.15, -0.02, 0.19], "900 K": [-0.45, -0.27, -0.08, 0.17]}, "conductivity_mass_in_electron_masses": {"300 K": [0.78, 0.78, 0.8, 0.92], "600 K": [0.84, 0.84, 0.85, 0.99], "900 K": [0.93, 0.93, 0.95, 1.1]}, "seebeck_mass_in_electron_masses": {"300 K": [1.6, 1.6, 1.6, 1.3], "600 K": [1.6, 1.6, 1.6, 1.3], "900 K": [1.5, 1.5, 1.5, 1.4]}, "highest_power_factor_over_relaxation_time_1e10_W_per_m_K2_s": {"300 K": 11, "600 K": 25, "900 K": 36}, "doping_at_that_power_factor_per_cm3": {"300 K": 2e+20, "600 K": 3e+20, "900 K": 4e+20}, "seebeck_coefficient_at_that_power_factor_microvolt_per_K": {"300 K": -130, "600 K": -161, "900 K": -171}, "gap_of_these_bands_eV": 2.48}, "structure": {"cell": {"a": 16.408, "b": 5.463, "c": 9.528, "beta": 125}, "sites": [["La", "2a", 0, 0, 0], ["La", "2d", 0, 0.5, 0.5], ["La", "4i", 0.1683, 0, 0.5017], ["Ti", "4i", 0.0907, 0, 0.76], ["Ti", "4i", 0.2477, 0, 0.2323], ["Ti", "4i", 0.4182, 0, 0.7553], ["O", "2b", 0, 0.5, 0], ["O", "2c", 0, 0, 0.5], ["O", "4i", 0.1543, 0, 0.9972], ["O", "4i", 0.3293, 0, 0.5001], ["O", "8j", 0.0083, 0.242, 0.2669], ["O", "8j", 0.1591, 0.2511, 0.7263], ["O", "8j", 0.1665, 0.2397, 0.2588]], "relaxed_in": "r²SCAN", "starting_structure": "a calculated one from the Materials Project"}, "ground_state": {"method": "r²SCAN", "program": "dft", "energy_above_hull_meV_per_atom": 31, "magnetic_order": "none"}, "notes_on_the_results": {"notes": ["The bands have a gap of 2.48 eV, against a gap of 2.48 eV without spin–orbit coupling. r²SCAN puts empty f bands too low and filled ones too high, so these results would be unreliable if the narrow f bands of La lay near a band edge, which this calculation doesn't tell.", "Within 0.3 eV of their bottom, the conduction bands have minima at Γ (one valley) and at the zone-boundary point k = (0, 0, 0.5) (one valley, 0.07 eV higher). Here k is in the reciprocal axes of the conventional cell. Valleys with a barrier of under 15 meV between them count as one.", "The values without an axis are for grains of all orientations side by side. In so low a symmetry the axes are the conductivity's principal ones, which are found anew at each doping and temperature. It can conduct under 5% as well along the third as it does at best, so the coefficient there is of little use."]}, "run_times": {"this_property": ["r²SCAN+SOC single point with band energies, 4 runs (28 atoms, 36 k-points): from 46 s (bands at 40 k-points) to 2.1 min (bands at 125 k-points) on 16 vCPUs (AMD EPYC), summing to 6.0 min.", "BoltzTraP2, band interpolation and Boltzmann transport (28 atoms, 25 bands, 347 irreducible k-points): 6 s on 4 vCPUs (Intel Xeon).", "BoltzTraP2, band interpolation and search for valleys (28 atoms, 25 bands, 347 irreducible k-points): 4 s on 4 vCPUs (Intel Xeon).", "Together these used 96 vCPU-minutes."]}}